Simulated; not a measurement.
{"material": "amorphous C₉₁H₉ at 3.035 g/cm³", "family": "covalent amorphous films", "design": {"base": "C", "second": "H", "second_percent": 9, "third": null, "third_percent": 0, "fourth": null, "fourth_percent": 0, "packing": 92}, "nominal_atomic_percent": {"C": 91.0, "H": 9.0}, "method": "One cell of this glass, which learned potentials quenched from the melt and DFT then relaxed. One cell's values scatter about the glass's. Springs hindered gas molecules from forming while it was hot, and where there is Si they also hinder any O from bonding to C or H. The density is an input. So fast a quench leaves far more dangling bonds than a real film has, and the composition may really crystallise or unmix. VASP then calculated the cells in r²SCAN+rVV10 at one k-point, without spin. A cell counts as relaxed if no force is over 0.15 eV/Å. A learned potential proposes how the ions follow a strain or a field, and directions in which it slides are pinned. That can leave one cell's modulus a fifth too high. The moduli are Voigt's averages, an upper bound. Neighbours are counted within 0.4 Å of the sum of their covalent radii but not across four-membered rings, and their means are over the atoms other than hydrogen. The mean bond length averages each kind of bond's median, and leaves out bonds to hydrogen. The formation energy is from the elements' crystals and molecules, whose runs had their own cutoff and k-meshes, with no correction. The electrons' responses are plain r²SCAN's. The spectrum is of independent electrons on a finer mesh, with the empty bands raised by HSE06's shift. The index is at 633 nm, from ε∞ in a finite field, with that spectrum's dispersion. A defect's absorption can pull a cell's index below √ε∞.", "check_against_measurements": {"summary": "Against measurements on deposited films, at their measured densities, this method's mean error, and its root-mean-square error in a change, were: Young's modulus 15% high and 31% (9 cases, and 4 with no value); index 31% high and 76% (10 cases, and 7 with no value); dielectric constant κ 4% low and 23% (13 cases, and 1 with no value). Over amorphous materials of all sorts, they were 1% high and 2% for 50 bond lengths, and 1% high and 13% for 53 coordination numbers. The index did no better than predicting no change. No formation energy or thermal conductivity was compared.", "properties": {"Young's modulus": {"bar": "missed, with an error in a change of 31%, against a bar of 22% and 143% for predicting no change", "least_change_taken_as_resolved": "37%"}, "dielectric constant κ": {"bar": "missed, with an error in a change of 23%, against a bar of 15% and 40% for predicting no change", "least_change_taken_as_resolved": "27%"}, "mean bond length": {"bar": "missed, with an error in a change of 2.7% among films, against a bar of 2% and 22% for predicting no change", "least_change_taken_as_resolved": "4%"}, "mean coordination number": {"bar": "missed, with an error in a change of 13% (15% among films), against a bar of 10% and 69% for predicting no change", "least_change_taken_as_resolved": "17%"}}, "failed": {"refractive index": "an error in a change of 76%, against a bar of 3.5% and 18% for predicting no change"}}, "atoms_in_the_cell": {"C": 100, "H": 10}, "density_g_per_cm3": 3.035, "youngs_modulus_gpa": 692.622, "mean_coordination": 3.74, "mean_bond_length_angstrom": 1.533, "formation_energy_ev_per_atom": 0.527, "pressure_gpa": 6.659, "bulk_modulus_gpa": 339.054, "shear_modulus_gpa": 298.664, "hse06_gap_between_levels_at_gamma_ev": 0.361, "failures": ["It gave no response to a field. Its gap in r²SCAN is under 0.25 eV, which is too narrow for a finite field."], "structure_from_the_learned_potential": {"cubic_cell_side_angstrom": 8.718, "positions_angstrom": {"C": [[8.304, 8.09, 2.426], [7.736, 6.867, 4.618], [3.724, 7.642, 0.448], [6.981, 8.678, 2.406], [2.831, 0.761, 4.228], [5.123, 0.188, 3.705], [1.088, 7.776, 5.222], [1.072, 7.176, 0.394], [6.289, 5.159, 0.107], [4.922, 7.357, 3.853], [3.008, 0.277, 2.548], [6.636, 0.439, 3.713], [2.819, 7.395, 2.635], [3.392, 6.574, 1.46], [1.103, 5.737, 1.113], [0.698, 6.359, 4.857], [6.438, 4.689, 5.368], [5.395, 6.897, 5.242], [7.274, 7.34, 0.571], [4.267, 1.013, 4.695], [1.687, 3.683, 2.315], [4.256, 4.573, 7.971], [7.097, 1.987, 3.909], [4.53, 1.197, 7.343], [6.697, 6.145, 5.406], [2.252, 5.871, 7.097], [8.264, 4.22, 7.071], [0.988, 1.529, 1.223], [4.248, 5.98, 5.792], [6.32, 4.2, 4.015], [2.558, 8.131, 4.946], [2.282, 0.741, 1.174], [6.124, 7.881, 1.52], [1.956, 3.377, 8.259], [5.868, 2.854, 3.955], [0.589, 5.928, 3.475], [4.381, 0.327, 6.172], [3.164, 5.794, 4.744], [2.727, 4.726, 8.154], [7.948, 2.363, 2.779], [1.89, 2.071, 4.684], [0.744, 7.752, 6.771], [8.086, 6.705, 3.13], [6.993, 0.126, 6.042], [7.538, 8.418, 4.775], [4.641, 3.05, 3.002], [0.029, 5.322, 7.702], [3.117, 8.184, 6.357], [0.518, 1.637, 2.651], [8.422, 3.663, 0.74], [2.919, 4.334, 1.901], [1.893, 2.584, 7.109], [5.716, 7.592, 7.508], [7.029, 5.901, 2.387], [1.856, 5.534, 5.59], [4.182, 4.393, 2.336], [2.562, 2.828, 5.861], [7.644, 3.295, 8.123], [4.73, 4.646, 6.284], [4.652, 2.048, 1.996], [4.061, 3.237, 5.853], [6.978, 4.52, 2.847], [1.085, 1.316, 6.952], [4.466, 0.61, 2.331], [7.339, 5.867, 0.858], [4.965, 3.29, 8.256], [5.652, 6.655, 2.432], [8.622, 5.131, 0.447], [6.347, 3.909, 8.377], [0.486, 0.263, 3.205], [1.06, 5.109, 2.525], [3.331, 7.103, 3.999], [4.588, 2.513, 7.072], [4.843, 2.238, 0.645], [4.944, 5.632, 0.088], [0.947, 6.527, 7.599], [1.918, 8.678, 7.277], [8.544, 0.962, 7.779], [1.117, 3.035, 0.819], [4.641, 5.772, 1.699], [8.655, 0.729, 0.515], [8.006, 8.389, 7.121], [4.597, 2.52, 4.57], [3.515, 6.75, 6.888], [7.871, 3.884, 5.679], [7.425, 1.894, 7.646], [6.989, 1.655, 6.243], [2.272, 8.266, 0.147], [5.601, 8.134, 6.179], [8.607, 7.984, 0.94], [6.978, 7.675, 7.954], [4.861, 0.985, 8.716], [0.588, 1.491, 5.39], [4.5, 6.936, 8.074], [7.903, 2.322, 5.293], [2.53, 5.364, 0.875], [1.416, 2.62, 3.328], [0.236, 0.171, 4.666], [4.82, 8.606, 1.01], [7.661, 3.492, 2.057]], "H": [[1.441, 8.601, 3.04], [6.026, 2.088, 6.076], [2.967, 1.438, 0.726], [8.502, 4.378, 4.952], [3.384, 4.946, 4.117], [7.709, 1.094, 0.928], [6.658, 1.474, 8.289], [7.0, 6.305, 6.436], [1.652, 4.467, 5.533], [1.766, 7.221, 2.629]]}}, "structure_relaxed_by_dft": {"cubic_cell_side_angstrom": 8.718, "positions_angstrom": {"C": [[8.316, 8.092, 2.427], [7.739, 6.875, 4.604], [3.721, 7.645, 0.452], [6.986, 8.683, 2.406], [2.829, 0.76, 4.228], [5.126, 0.184, 3.702], [1.088, 7.774, 5.222], [1.073, 7.17, 0.398], [6.278, 5.157, 0.102], [4.916, 7.351, 3.853], [3.008, 0.283, 2.555], [6.639, 0.454, 3.712], [2.825, 7.406, 2.634], [3.395, 6.579, 1.465], [1.093, 5.744, 1.114], [0.705, 6.363, 4.863], [6.474, 4.687, 5.345], [5.395, 6.884, 5.243], [7.271, 7.345, 0.571], [4.269, 1.004, 4.701], [1.683, 3.677, 2.305], [4.241, 4.573, 7.971], [7.112, 1.994, 3.914], [4.526, 1.189, 7.329], [6.703, 6.144, 5.395], [2.244, 5.87, 7.11], [8.27, 4.225, 7.062], [0.987, 1.531, 1.234], [4.238, 5.974, 5.792], [6.325, 4.201, 4.0], [2.562, 8.123, 4.943], [2.277, 0.742, 1.191], [6.129, 7.883, 1.522], [1.953, 3.382, 8.275], [5.876, 2.851, 3.961], [0.602, 5.943, 3.47], [4.38, 0.316, 6.159], [3.152, 5.786, 4.747], [2.713, 4.735, 8.167], [7.979, 2.379, 2.794], [1.913, 2.04, 4.685], [0.742, 7.757, 6.769], [8.082, 6.709, 3.117], [6.991, 0.124, 6.04], [7.535, 8.425, 4.77], [4.639, 3.051, 3.02], [0.032, 5.326, 7.689], [3.116, 8.177, 6.354], [0.524, 1.638, 2.649], [8.42, 3.659, 0.731], [2.925, 4.318, 1.894], [1.894, 2.596, 7.133], [5.719, 7.591, 7.512], [7.025, 5.904, 2.38], [1.842, 5.532, 5.595], [4.18, 4.385, 2.346], [2.574, 2.83, 5.871], [7.64, 3.301, 8.122], [4.699, 4.639, 6.301], [4.684, 2.048, 2.005], [4.073, 3.246, 5.847], [6.979, 4.516, 2.831], [1.091, 1.32, 6.962], [4.466, 0.607, 2.335], [7.337, 5.865, 0.847], [4.947, 3.285, 8.266], [5.655, 6.655, 2.421], [8.622, 5.138, 0.436], [6.334, 3.907, 8.373], [0.482, 0.27, 3.213], [1.03, 5.11, 2.513], [3.328, 7.098, 3.998], [4.583, 2.504, 7.067], [4.831, 2.241, 0.646], [4.93, 5.631, 0.09], [0.946, 6.533, 7.598], [1.914, 8.683, 7.276], [8.542, 0.962, 7.782], [1.108, 3.04, 0.841], [4.641, 5.778, 1.685], [8.651, 0.737, 0.521], [8.006, 8.392, 7.12], [4.601, 2.52, 4.574], [3.51, 6.749, 6.893], [7.897, 3.874, 5.666], [7.422, 1.9, 7.643], [6.993, 1.656, 6.238], [2.269, 8.267, 0.164], [5.602, 8.126, 6.176], [8.609, 7.987, 0.945], [6.982, 7.675, 7.95], [4.827, 0.991, 8.712], [0.602, 1.485, 5.397], [4.495, 6.93, 8.08], [7.916, 2.314, 5.29], [2.528, 5.366, 0.89], [1.43, 2.62, 3.337], [0.24, 0.172, 4.674], [4.812, 8.606, 1.012], [7.669, 3.499, 2.058]], "H": [[1.438, 8.608, 3.079], [6.039, 2.094, 6.035], [2.951, 1.438, 0.725], [8.549, 4.354, 4.94], [3.347, 4.922, 4.132], [7.706, 1.102, 0.946], [6.659, 1.473, 8.278], [7.031, 6.302, 6.42], [1.633, 4.469, 5.521], [1.771, 7.234, 2.583]]}}, "run_times": ["melt and quenches on learned NEPs in LAMMPS, and an anneal on PET-MAD-S 1.6, 6 runs (108 to 110 atoms): 6,475 to 7,751 s each on 4 vCPUs (AMD EPYC).", "r²SCAN+rVV10 relaxation in VASP, 5 runs (108 to 110 atoms): 285 to 492 s each on 16 vCPUs (AMD EPYC).", "r²SCAN response to a field in VASP, 2 runs (108 to 109 atoms): 639 to 657 s each on 16 vCPUs (AMD EPYC, Intel Xeon).", "r²SCAN+rVV10 force constants in VASP, with no result: 341 s on 16 vCPUs (AMD EPYC).", "r²SCAN+rVV10 elastic constants in VASP, 5 runs (108 to 110 atoms): 563 to 828 s each on 16 vCPUs (AMD EPYC, Intel Xeon).", "HSE06 levels in VASP, 4 runs (108 to 110 atoms): 57 to 258 s each on 16 vCPUs (AMD EPYC, Intel Xeon).", "r²SCAN optical spectrum in VASP, 4 runs (108 to 110 atoms): 280 to 516 s each on 16 vCPUs (AMD EPYC).", "r²SCAN+rVV10 force constants in VASP (109 atoms): 329 s on 16 vCPUs (Intel Xeon).", "r²SCAN response to a field in VASP, with no result, 2 runs: 34 to 49 s each on 16 vCPUs (Intel Xeon)."]}